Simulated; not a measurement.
{"material": "amorphous La₁O₁.₂₉N₀.₁₄ on 4H-SiC", "family": "amorphous insulators on GaN and silicon carbide", "design": {"channel": "4H-SiC", "host": "La", "guest": "La", "share": 0.1, "nitrogen": 0.1}, "what": "one periodic stack of partly crystallised La₁O₁.₂₉N₀.₁₄ and 4H-SiC(0001), with two interfaces", "formula": "La34C120H24N6O54Si120", "method": "Quenched from the melt with the learned potential PET-MAD, and partly relaxed in r²SCAN with the channel's inner planes held. The barriers use this stack's line-up, HSE06 edges for the channel, and dielectric-dependent PBE0 edges for the vibrating glass. The channel is two mirrored halves, whose backs are capped with hydrogen and face each other across a gap.", "check_against_measurements": {"summary": "Barriers for holes were compared with 18 photoemission values from three groups, mostly of simple oxides on GaN. A change of insulator within one group's values was 0.63 eV off, against 1.03 eV for predicting no change, but among the metal oxides alone it was hardly better than predicting no change. Barriers for electrons failed the same check (1.6 eV off, no better than no change), and oxynitrides, the interface's own dipole and the other properties are unchecked.", "properties": {"barrier for holes": {"bar": "missed, with an error in a change of 0.63 eV, where 0.5 was allowed and predicting no change gives 1.03", "least_change_taken_as_resolved": "0.65 eV"}}, "failed": {"barrier for electrons": "an error in a change of 1.63 eV, against a bar of 0.50 and 1.60 for predicting no change"}}, "known_limit": "Against 12 measured cases on GaN and SiC, ten of this method's conduction edges were within about 0.8 eV, as often high as low. MgO's was about 3 eV too low, and that of an oxide of Al and Ti 1.5 eV too high. So a change in the barrier for electrons between insulators was no better than predicting none.", "caveats": ["By our own rule, a cell is partly crystallised if its cations' strongest Bragg peak is over half a perfect crystal's. Glassy ones have 0.15 to 0.4 of it, and some lie between.", "The hybrid's gaps of these glasses can miss those of real films by about 2 eV either way. Silica's is 9.9 eV against a measured 8.9 (Afanas'ev and Stesmans, 2000), and MgO's barriers on GaN are 2.3 eV for holes and 0.1 for electrons, against a measured 1.2 and 2.8 (Supardan and colleagues, 2019)."], "quench_ps": 13.8, "partly_crystallised": true, "strongest_bragg_peak_of_the_cations": 0.788, "barriers_ev": {"electrons": 0.517, "holes": 0.263}, "r2scan_gap_at_one_k_point_ev": 0.789, "largest_force_left_ev_angstrom": 0.09, "structure_from_learned_potential": {"lattice_angstrom": [[9.228, 5.328, 0.0], [-9.228, 5.328, 0.0], [0.0, 0.0, 46.165]], "sites_fractional": [["Si", 0.0005, 0.5006, 0.5949], ["Si", 0.1713, 0.836, 0.5942], ["Si", 0.9983, 0.9985, 0.5893], ["Si", 0.1642, 0.3334, 0.587], ["Si", 0.332, 0.6669, 0.594], ["Si", 0.3317, 0.1697, 0.5942], ["Si", 0.4975, 0.4976, 0.5929], ["Si", 0.6672, 0.8313, 0.5934], ["Si", 0.5042, 0.0019, 0.596], ["Si", 0.6667, 0.3343, 0.5959], ["Si", 0.8354, 0.6689, 0.5957], ["Si", 0.8447, 0.1636, 0.5968], ["C", 0.1665, 0.6667, 0.5802], ["C", 0.3372, 0.004, 0.5808], ["C", 0.1651, 0.1663, 0.5787], ["C", 0.3328, 0.5009, 0.5789], ["C", 0.4998, 0.8331, 0.5806], ["C", 0.4999, 0.3323, 0.5801], ["C", 0.6673, 0.6647, 0.5802], ["C", 0.8318, 0.9972, 0.5788], ["C", 0.6733, 0.168, 0.5825], ["C", 0.834, 0.5014, 0.5813], ["C", 0.002, 0.8323, 0.58], ["C", 0.9984, 0.3345, 0.5793], ["Si", 0.1665, 0.6668, 0.5394], ["Si", 0.3348, 0.0009, 0.5398], ["Si", 0.1665, 0.1663, 0.5378], ["Si", 0.3335, 0.5008, 0.5381], ["Si", 0.4997, 0.8337, 0.5396], ["Si", 0.5007, 0.3328, 0.5394], ["Si", 0.6672, 0.6661, 0.5394], ["Si", 0.8324, 0.9996, 0.5385], ["Si", 0.6679, 0.1669, 0.5406], ["Si", 0.8331, 0.5003, 0.54], ["Si", 0.9999, 0.8326, 0.5389], ["Si", 0.9987, 0.3336, 0.5386], ["C", 0.1667, 0.5, 0.5256], ["C", 0.3333, 0.8333, 0.5256], ["C", 0.1667, 1.0, 0.5256], ["C", 0.3333, 0.3333, 0.5256], ["C", 0.5, 0.6667, 0.5256], ["C", 0.5, 0.1667, 0.5256], ["C", 0.6667, 0.5, 0.5256], ["C", 0.8333, 0.8333, 0.5256], ["C", 0.6667, 1.0, 0.5256], ["C", 0.8333, 0.3333, 0.5256], ["C", 0.0, 0.6667, 0.5256], ["C", 0.0, 0.1667, 0.5256], ["Si", 0.1667, 0.5, 0.4845], ["Si", 0.3333, 0.8333, 0.4845], ["Si", 0.1667, 1.0, 0.4845], ["Si", 0.3333, 0.3333, 0.4845], ["Si", 0.5, 0.6667, 0.4845], ["Si", 0.5, 0.1667, 0.4845], ["Si", 0.6667, 0.5, 0.4845], ["Si", 0.8333, 0.8333, 0.4845], ["Si", 0.6667, 1.0, 0.4845], ["Si", 0.8333, 0.3333, 0.4845], ["Si", 0.0, 0.6667, 0.4845], ["Si", 0.0, 0.1667, 0.4845], ["C", 0.1667, 0.6667, 0.4709], ["C", 0.3333, 0.0, 0.4709], ["C", 0.1667, 0.1667, 0.4709], ["C", 0.3333, 0.5, 0.4709], ["C", 0.5, 0.8333, 0.4709], ["C", 0.5, 0.3333, 0.4709], ["C", 0.6667, 0.6667, 0.4709], ["C", 0.8333, 0.0, 0.4709], ["C", 0.6667, 0.1667, 0.4709], ["C", 0.8333, 0.5, 0.4709], ["C", 0.0, 0.8333, 0.4709], ["C", 0.0, 0.3333, 0.4709], ["Si", 0.1667, 0.6667, 0.43], ["Si", 0.3333, 0.0, 0.43], ["Si", 0.1667, 0.1667, 0.43], ["Si", 0.3333, 0.5, 0.43], ["Si", 0.5, 0.8333, 0.43], ["Si", 0.5, 0.3333, 0.43], ["Si", 0.6667, 0.6667, 0.43], ["Si", 0.8333, 0.0, 0.43], ["Si", 0.6667, 0.1667, 0.43], ["Si", 0.8333, 0.5, 0.43], ["Si", 0.0, 0.8333, 0.43], ["Si", 0.0, 0.3333, 0.43], ["C", 1.0, 0.5, 0.4165], ["C", 0.1667, 0.8333, 0.4165], ["C", 0.0, 0.0, 0.4165], ["C", 0.1667, 0.3333, 0.4165], ["C", 0.3333, 0.6667, 0.4165], ["C", 0.3333, 0.1667, 0.4165], ["C", 0.5, 0.5, 0.4165], ["C", 0.6667, 0.8333, 0.4165], ["C", 0.5, 1.0, 0.4165], ["C", 0.6667, 0.3333, 0.4165], ["C", 0.8333, 0.6667, 0.4165], ["C", 0.8333, 0.1667, 0.4165], ["Si", 1.0, 0.5, 0.3755], ["Si", 0.1667, 0.8333, 0.3755], ["Si", 0.0, 0.0, 0.3755], ["Si", 0.1667, 0.3333, 0.3755], ["Si", 0.3333, 0.6667, 0.3755], ["Si", 0.3333, 0.1667, 0.3755], ["Si", 0.5, 0.5, 0.3755], ["Si", 0.6667, 0.8333, 0.3755], ["Si", 0.5, 1.0, 0.3755], ["Si", 0.6667, 0.3333, 0.3755], ["Si", 0.8333, 0.6667, 0.3755], ["Si", 0.8333, 0.1667, 0.3755], ["C", 0.1667, 0.6667, 0.3618], ["C", 0.3333, 0.0, 0.3618], ["C", 0.1667, 0.1667, 0.3618], ["C", 0.3333, 0.5, 0.3618], ["C", 0.5, 0.8333, 0.3618], ["C", 0.5, 0.3333, 0.3618], ["C", 0.6667, 0.6667, 0.3618], ["C", 0.8333, 0.0, 0.3618], ["C", 0.6667, 0.1667, 0.3618], ["C", 0.8333, 0.5, 0.3618], ["C", 0.0, 0.8333, 0.3618], ["C", 0.0, 0.3333, 0.3618], ["H", 0.1667, 0.6667, 0.3386], ["H", 0.3333, 0.0, 0.3386], ["H", 0.1667, 0.1667, 0.3386], ["H", 0.3333, 0.5, 0.3386], ["H", 0.5, 0.8333, 0.3386], ["H", 0.5, 0.3333, 0.3386], ["H", 0.6667, 0.6667, 0.3386], ["H", 0.8333, 0.0, 0.3386], ["H", 0.6667, 0.1667, 0.3386], ["H", 0.8333, 0.5, 0.3386], ["H", 0.0, 0.8333, 0.3386], ["H", 0.0, 0.3333, 0.3386], ["Si", 0.9983, 0.4994, 0.005], ["Si", 0.1559, 0.8266, 0.9988], ["Si", 0.999, 0.9992, 0.0], ["Si", 0.1679, 0.3406, 0.9987], ["Si", 0.3298, 0.6703, 0.9997], ["Si", 0.3325, 0.166, 0.9972], ["Si", 0.4999, 0.4996, 0.9979], ["Si", 0.6664, 0.8335, 0.9977], ["Si", 0.5064, 0.0018, 0.0003], ["Si", 0.6708, 0.3294, 1.0], ["Si", 0.8271, 0.6621, 0.9998], ["Si", 0.8383, 0.1682, 0.0004], ["C", 0.1649, 0.6682, 0.0146], ["C", 0.3307, 0.9967, 0.0114], ["C", 0.1676, 0.17, 0.0122], ["C", 0.3349, 0.5036, 0.0126], ["C", 0.5001, 0.8327, 0.0133], ["C", 0.5009, 0.3319, 0.0119], ["C", 0.6635, 0.6659, 0.0129], ["C", 0.8324, 0.9985, 0.0133], ["C", 0.6703, 0.1664, 0.0146], ["C", 0.831, 0.4989, 0.0145], ["C", 0.9953, 0.8306, 0.0136], ["C", 0.0021, 0.3342, 0.0149], ["Si", 0.1666, 0.6673, 0.0552], ["Si", 0.3325, 0.9995, 0.0535], ["Si", 0.1673, 0.1677, 0.0537], ["Si", 0.3341, 0.5007, 0.0539], ["Si", 0.5004, 0.833, 0.0542], ["Si", 0.4998, 0.3329, 0.0536], ["Si", 0.6657, 0.6668, 0.054], ["Si", 0.8326, 0.9991, 0.0542], ["Si", 0.6672, 0.1665, 0.0549], ["Si", 0.8328, 0.4998, 0.0552], ["Si", 0.9991, 0.8329, 0.0544], ["Si", 0.0006, 0.3333, 0.0553], ["C", 0.1667, 0.5, 0.0681], ["C", 0.3333, 0.8333, 0.0681], ["C", 0.1667, 1.0, 0.0681], ["C", 0.3333, 0.3333, 0.0681], ["C", 0.5, 0.6667, 0.0681], ["C", 0.5, 0.1667, 0.0681], ["C", 0.6667, 0.5, 0.0681], ["C", 0.8333, 0.8333, 0.0681], ["C", 0.6667, 1.0, 0.0681], ["C", 0.8333, 0.3333, 0.0681], ["C", 0.0, 0.6667, 0.0681], ["C", 0.0, 0.1667, 0.0681], ["Si", 0.1667, 0.5, 0.1091], ["Si", 0.3333, 0.8333, 0.1091], ["Si", 0.1667, 1.0, 0.1091], ["Si", 0.3333, 0.3333, 0.1091], ["Si", 0.5, 0.6667, 0.1091], ["Si", 0.5, 0.1667, 0.1091], ["Si", 0.6667, 0.5, 0.1091], ["Si", 0.8333, 0.8333, 0.1091], ["Si", 0.6667, 1.0, 0.1091], ["Si", 0.8333, 0.3333, 0.1091], ["Si", 0.0, 0.6667, 0.1091], ["Si", 0.0, 0.1667, 0.1091], ["C", 0.1667, 0.6667, 0.1227], ["C", 0.3333, 0.0, 0.1227], ["C", 0.1667, 0.1667, 0.1227], ["C", 0.3333, 0.5, 0.1227], ["C", 0.5, 0.8333, 0.1227], ["C", 0.5, 0.3333, 0.1227], ["C", 0.6667, 0.6667, 0.1227], ["C", 0.8333, 0.0, 0.1227], ["C", 0.6667, 0.1667, 0.1227], ["C", 0.8333, 0.5, 0.1227], ["C", 0.0, 0.8333, 0.1227], ["C", 0.0, 0.3333, 0.1227], ["Si", 0.1667, 0.6667, 0.1636], ["Si", 0.3333, 0.0, 0.1636], ["Si", 0.1667, 0.1667, 0.1636], ["Si", 0.3333, 0.5, 0.1636], ["Si", 0.5, 0.8333, 0.1636], ["Si", 0.5, 0.3333, 0.1636], ["Si", 0.6667, 0.6667, 0.1636], ["Si", 0.8333, 0.0, 0.1636], ["Si", 0.6667, 0.1667, 0.1636], ["Si", 0.8333, 0.5, 0.1636], ["Si", 0.0, 0.8333, 0.1636], ["Si", 0.0, 0.3333, 0.1636], ["C", 1.0, 0.5, 0.1771], ["C", 0.1667, 0.8333, 0.1771], ["C", 0.0, 0.0, 0.1771], ["C", 0.1667, 0.3333, 0.1771], ["C", 0.3333, 0.6667, 0.1771], ["C", 0.3333, 0.1667, 0.1771], ["C", 0.5, 0.5, 0.1771], ["C", 0.6667, 0.8333, 0.1771], ["C", 0.5, 1.0, 0.1771], ["C", 0.6667, 0.3333, 0.1771], ["C", 0.8333, 0.6667, 0.1771], ["C", 0.8333, 0.1667, 0.1771], ["Si", 1.0, 0.5, 0.2182], ["Si", 0.1667, 0.8333, 0.2182], ["Si", 0.0, 0.0, 0.2182], ["Si", 0.1667, 0.3333, 0.2182], ["Si", 0.3333, 0.6667, 0.2182], ["Si", 0.3333, 0.1667, 0.2182], ["Si", 0.5, 0.5, 0.2182], ["Si", 0.6667, 0.8333, 0.2182], ["Si", 0.5, 1.0, 0.2182], ["Si", 0.6667, 0.3333, 0.2182], ["Si", 0.8333, 0.6667, 0.2182], ["Si", 0.8333, 0.1667, 0.2182], ["C", 0.1667, 0.6667, 0.2318], ["C", 0.3333, 0.0, 0.2318], ["C", 0.1667, 0.1667, 0.2318], ["C", 0.3333, 0.5, 0.2318], ["C", 0.5, 0.8333, 0.2318], ["C", 0.5, 0.3333, 0.2318], ["C", 0.6667, 0.6667, 0.2318], ["C", 0.8333, 0.0, 0.2318], ["C", 0.6667, 0.1667, 0.2318], ["C", 0.8333, 0.5, 0.2318], ["C", 0.0, 0.8333, 0.2318], ["C", 0.0, 0.3333, 0.2318], ["H", 0.1667, 0.6667, 0.255], ["H", 0.3333, 0.0, 0.255], ["H", 0.1667, 0.1667, 0.255], ["H", 0.3333, 0.5, 0.255], ["H", 0.5, 0.8333, 0.255], ["H", 0.5, 0.3333, 0.255], ["H", 0.6667, 0.6667, 0.255], ["H", 0.8333, 0.0, 0.255], ["H", 0.6667, 0.1667, 0.255], ["H", 0.8333, 0.5, 0.255], ["H", 0.0, 0.8333, 0.255], ["H", 0.0, 0.3333, 0.255], ["N", 0.4055, 0.541, 0.6853], ["La", 0.3528, 0.1301, 0.8713], ["O", 0.8573, 0.7851, 0.7494], ["O", 0.678, 0.0895, 0.7017], ["O", 0.6271, 0.3936, 0.8575], ["O", 0.9207, 0.3083, 0.9069], ["O", 0.34, 0.9519, 0.7453], ["La", 0.0755, 0.3462, 0.8684], ["La", 0.7214, 0.0938, 0.9277], ["O", 0.8713, 0.5704, 0.9111], ["O", 0.0679, 0.7107, 0.7221], ["La", 0.4667, 0.6695, 0.9316], ["O", 0.1738, 0.9913, 0.9086], ["O", 0.888, 0.005, 0.9081], ["O", 0.8007, 0.4918, 0.6886], ["La", 0.733, 0.8934, 0.73], ["La", 0.9312, 0.8108, 0.9301], ["O", 0.0437, 0.4015, 0.687], ["La", 0.1627, 0.2241, 0.8017], ["La", 0.5073, 0.8043, 0.6638], ["O", 0.0016, 0.9933, 0.9649], ["O", 0.0886, 0.9104, 0.6778], ["O", 0.9514, 0.1041, 0.8345], ["N", 0.2661, 0.5005, 0.8309], ["La", 0.9121, 0.959, 0.6586], ["La", 0.0511, 0.6745, 0.6678], ["O", 0.2966, 0.9165, 0.8474], ["La", 0.7596, 0.1153, 0.809], ["O", 0.1736, 0.8385, 0.6288], ["La", 0.3947, 0.4171, 0.7292], ["La", 0.8666, 0.5482, 0.8622], ["O", 0.2708, 0.2949, 0.8856], ["O", 0.5288, 0.0121, 0.9654], ["O", 0.5136, 0.8822, 0.9033], ["O", 0.8844, 0.7683, 0.8515], ["N", 0.8904, 0.1621, 0.6319], ["La", 0.1248, 0.9702, 0.7275], ["O", 0.863, 0.1842, 0.966], ["La", 0.2847, 0.7207, 0.7308], ["N", 0.21, 0.5809, 0.8982], ["O", 0.9062, 0.3682, 0.8339], ["La", 0.3401, 0.9552, 0.9355], ["O", 0.3285, 0.1613, 0.9616], ["La", 0.3609, 0.7581, 0.8641], ["La", 0.6213, 0.4102, 0.93], ["O", 0.566, 0.1407, 0.788], ["O", 0.2642, 0.7269, 0.7855], ["O", 0.4996, 0.4975, 0.9622], ["La", 0.7706, 0.8859, 0.8676], ["O", 0.3069, 0.1775, 0.6284], ["O", 0.6017, 0.6549, 0.8909], ["O", 0.844, 0.6833, 0.631], ["O", 0.6937, 0.3274, 0.9651], ["La", 0.8391, 0.5596, 0.7383], ["O", 0.7179, 0.7845, 0.6842], ["O", 0.8795, 0.3767, 0.759], ["O", 0.3096, 0.6782, 0.9647], ["O", 0.6627, 0.3424, 0.6311], ["O", 0.8134, 0.6422, 0.965], ["O", 0.6779, 0.8344, 0.6281], ["La", 0.058, 0.5063, 0.7957], ["O", 0.3131, 0.8147, 0.684], ["O", 0.5865, 0.4006, 0.7527], ["O", 0.6045, 0.5874, 0.8113], ["O", 0.4994, 0.7157, 0.7462], ["La", 0.5445, 0.1645, 0.7333], ["O", 0.5957, 0.8738, 0.8293], ["La", 0.8058, 0.2778, 0.6632], ["La", 0.4518, 0.668, 0.7952], ["O", 0.1654, 0.3598, 0.9635], ["O", 0.131, 0.8052, 0.9634], ["La", 0.3204, 0.9683, 0.797], ["La", 0.4634, 0.4824, 0.8565], ["La", 0.1378, 0.1799, 0.9314], ["O", 0.6633, 0.8336, 0.9622], ["O", 0.1211, 0.9949, 0.7837], ["La", 0.6367, 0.5427, 0.6637], ["O", 0.5045, 0.9982, 0.6313], ["O", 0.4749, 0.4913, 0.6273], ["O", 0.8905, 0.5994, 0.7978], ["O", 0.5136, 0.174, 0.9091], ["La", 0.0463, 0.5063, 0.9369], ["La", 0.3385, 0.0436, 0.6632], ["La", 0.6258, 0.3817, 0.8026], ["O", 0.9665, 0.0596, 0.7074], ["La", 0.9817, 0.2662, 0.7313], ["O", 0.0045, 0.4921, 0.6299], ["La", 0.2263, 0.4239, 0.6542], ["La", 0.8842, 0.808, 0.8001], ["O", 0.3712, 0.2369, 0.8209], ["N", 0.1951, 0.3848, 0.7613], ["O", 0.8461, 0.0647, 0.7694], ["O", 0.327, 0.6524, 0.6291], ["N", 0.3608, 0.1878, 0.7085]]}, "structure_after_r2scan": {"lattice_angstrom": [[9.228, 5.328, 0.0], [-9.228, 5.328, 0.0], [0.0, 0.0, 46.165]], "sites_fractional": [["Si", 0.9987, 0.5019, 0.595], ["Si", 0.1717, 0.8364, 0.5946], ["Si", 0.9974, 0.9993, 0.5849], ["Si", 0.1629, 0.3342, 0.5856], ["Si", 0.3295, 0.6666, 0.5939], ["Si", 0.3298, 0.1693, 0.594], ["Si", 0.4967, 0.4969, 0.5932], ["Si", 0.6646, 0.8295, 0.5937], ["Si", 0.5033, 0.0028, 0.5963], ["Si", 0.6649, 0.3343, 0.5961], ["Si", 0.8329, 0.6677, 0.5959], ["Si", 0.8441, 0.1647, 0.5974], ["C", 0.1649, 0.6673, 0.5801], ["C", 0.336, 0.0041, 0.5809], ["C", 0.1644, 0.1671, 0.5781], ["C", 0.3321, 0.5007, 0.5791], ["C", 0.4986, 0.8333, 0.5809], ["C", 0.4983, 0.3317, 0.5801], ["C", 0.6658, 0.6643, 0.5803], ["C", 0.83, 0.9972, 0.5791], ["C", 0.6723, 0.1684, 0.5827], ["C", 0.8322, 0.5014, 0.5813], ["C", 0.0013, 0.8334, 0.5805], ["C", 0.9975, 0.335, 0.5796], ["Si", 0.1666, 0.6672, 0.5396], ["Si", 0.3353, 0.001, 0.54], ["Si", 0.167, 0.1668, 0.537], ["Si", 0.3333, 0.5008, 0.5381], ["Si", 0.4993, 0.8336, 0.5399], ["Si", 0.5008, 0.3326, 0.5396], ["Si", 0.6666, 0.6653, 0.5396], ["Si", 0.8314, 0.9993, 0.5382], ["Si", 0.6679, 0.1671, 0.5409], ["Si", 0.8325, 0.5002, 0.5402], ["Si", 0.9997, 0.8321, 0.5387], ["Si", 0.9985, 0.3341, 0.5386], ["C", 0.1667, 0.5, 0.5256], ["C", 0.3333, 0.8333, 0.5256], ["C", 0.1667, 1.0, 0.5256], ["C", 0.3333, 0.3333, 0.5256], ["C", 0.5, 0.6667, 0.5256], ["C", 0.5, 0.1667, 0.5256], ["C", 0.6667, 0.5, 0.5256], ["C", 0.8333, 0.8333, 0.5256], ["C", 0.6667, 1.0, 0.5256], ["C", 0.8333, 0.3333, 0.5256], ["C", 0.0, 0.6667, 0.5256], ["C", 0.0, 0.1667, 0.5256], ["Si", 0.1667, 0.5, 0.4845], ["Si", 0.3333, 0.8333, 0.4845], ["Si", 0.1667, 1.0, 0.4845], ["Si", 0.3333, 0.3333, 0.4845], ["Si", 0.5, 0.6667, 0.4845], ["Si", 0.5, 0.1667, 0.4845], ["Si", 0.6667, 0.5, 0.4845], ["Si", 0.8333, 0.8333, 0.4845], ["Si", 0.6667, 1.0, 0.4845], ["Si", 0.8333, 0.3333, 0.4845], ["Si", 0.0, 0.6667, 0.4845], ["Si", 0.0, 0.1667, 0.4845], ["C", 0.1667, 0.6667, 0.4709], ["C", 0.3333, 0.0, 0.4709], ["C", 0.1667, 0.1667, 0.4709], ["C", 0.3333, 0.5, 0.4709], ["C", 0.5, 0.8333, 0.4709], ["C", 0.5, 0.3333, 0.4709], ["C", 0.6667, 0.6667, 0.4709], ["C", 0.8333, 0.0, 0.4709], ["C", 0.6667, 0.1667, 0.4709], ["C", 0.8333, 0.5, 0.4709], ["C", 0.0, 0.8333, 0.4709], ["C", 0.0, 0.3333, 0.4709], ["Si", 0.1667, 0.6667, 0.43], ["Si", 0.3333, 0.0, 0.43], ["Si", 0.1667, 0.1667, 0.43], ["Si", 0.3333, 0.5, 0.43], ["Si", 0.5, 0.8333, 0.43], ["Si", 0.5, 0.3333, 0.43], ["Si", 0.6667, 0.6667, 0.43], ["Si", 0.8333, 0.0, 0.43], ["Si", 0.6667, 0.1667, 0.43], ["Si", 0.8333, 0.5, 0.43], ["Si", 0.0, 0.8333, 0.43], ["Si", 0.0, 0.3333, 0.43], ["C", 1.0, 0.5, 0.4165], ["C", 0.1667, 0.8333, 0.4165], ["C", 0.0, 0.0, 0.4165], ["C", 0.1667, 0.3333, 0.4165], ["C", 0.3333, 0.6667, 0.4165], ["C", 0.3333, 0.1667, 0.4165], ["C", 0.5, 0.5, 0.4165], ["C", 0.6667, 0.8333, 0.4165], ["C", 0.5, 1.0, 0.4165], ["C", 0.6667, 0.3333, 0.4165], ["C", 0.8333, 0.6667, 0.4165], ["C", 0.8333, 0.1667, 0.4165], ["Si", 1.0, 0.5, 0.3755], ["Si", 0.1667, 0.8333, 0.3755], ["Si", 0.0, 0.0, 0.3755], ["Si", 0.1667, 0.3333, 0.3755], ["Si", 0.3333, 0.6667, 0.3755], ["Si", 0.3333, 0.1667, 0.3755], ["Si", 0.5, 0.5, 0.3755], ["Si", 0.6667, 0.8333, 0.3755], ["Si", 0.5, 1.0, 0.3755], ["Si", 0.6667, 0.3333, 0.3755], ["Si", 0.8333, 0.6667, 0.3755], ["Si", 0.8333, 0.1667, 0.3755], ["C", 0.1667, 0.6667, 0.3618], ["C", 0.3333, 0.0, 0.3618], ["C", 0.1667, 0.1667, 0.3618], ["C", 0.3333, 0.5, 0.3618], ["C", 0.5, 0.8333, 0.3618], ["C", 0.5, 0.3333, 0.3618], ["C", 0.6667, 0.6667, 0.3618], ["C", 0.8333, 0.0, 0.3618], ["C", 0.6667, 0.1667, 0.3618], ["C", 0.8333, 0.5, 0.3618], ["C", 0.0, 0.8333, 0.3618], ["C", 0.0, 0.3333, 0.3618], ["H", 0.1667, 0.6667, 0.3386], ["H", 0.3333, 0.0, 0.3386], ["H", 0.1667, 0.1667, 0.3386], ["H", 0.3333, 0.5, 0.3386], ["H", 0.5, 0.8333, 0.3386], ["H", 0.5, 0.3333, 0.3386], ["H", 0.6667, 0.6667, 0.3386], ["H", 0.8333, 0.0, 0.3386], ["H", 0.6667, 0.1667, 0.3386], ["H", 0.8333, 0.5, 0.3386], ["H", 0.0, 0.8333, 0.3386], ["H", 0.0, 0.3333, 0.3386], ["Si", 0.998, 0.4981, 0.0091], ["Si", 0.1569, 0.8263, 0.9987], ["Si", 0.0013, 0.0006, 0.9999], ["Si", 0.1691, 0.3408, 0.9995], ["Si", 0.3332, 0.667, 0.0004], ["Si", 0.3333, 0.1714, 0.9983], ["Si", 0.5009, 0.5022, 0.9983], ["Si", 0.6712, 0.8345, 0.9992], ["Si", 0.506, 0.9984, 0.9992], ["Si", 0.6696, 0.3278, 0.9995], ["Si", 0.8287, 0.6639, 0.9998], ["Si", 0.8363, 0.1648, 0.0006], ["C", 0.1659, 0.6667, 0.0143], ["C", 0.3319, 0.9979, 0.0107], ["C", 0.1675, 0.1705, 0.0129], ["C", 0.3357, 0.502, 0.0136], ["C", 0.5016, 0.8322, 0.0134], ["C", 0.503, 0.3343, 0.0122], ["C", 0.6657, 0.666, 0.0136], ["C", 0.8354, 0.9994, 0.014], ["C", 0.6685, 0.1643, 0.014], ["C", 0.8311, 0.4984, 0.0142], ["C", 0.9969, 0.8311, 0.0135], ["C", 0.0005, 0.3328, 0.0149], ["Si", 0.1671, 0.6674, 0.0555], ["Si", 0.3328, 0.9998, 0.0532], ["Si", 0.1673, 0.1677, 0.0539], ["Si", 0.3347, 0.5003, 0.0542], ["Si", 0.501, 0.833, 0.0541], ["Si", 0.5002, 0.3333, 0.0536], ["Si", 0.6662, 0.6669, 0.0541], ["Si", 0.8331, 0.9992, 0.0544], ["Si", 0.6662, 0.1655, 0.0544], ["Si", 0.832, 0.4997, 0.0555], ["Si", 0.9992, 0.8334, 0.0542], ["Si", 0.0001, 0.3324, 0.0557], ["C", 0.1667, 0.5, 0.0681], ["C", 0.3333, 0.8333, 0.0681], ["C", 0.1667, 1.0, 0.0681], ["C", 0.3333, 0.3333, 0.0681], ["C", 0.5, 0.6667, 0.0681], ["C", 0.5, 0.1667, 0.0681], ["C", 0.6667, 0.5, 0.0681], ["C", 0.8333, 0.8333, 0.0681], ["C", 0.6667, 1.0, 0.0681], ["C", 0.8333, 0.3333, 0.0681], ["C", 0.0, 0.6667, 0.0681], ["C", 0.0, 0.1667, 0.0681], ["Si", 0.1667, 0.5, 0.1091], ["Si", 0.3333, 0.8333, 0.1091], ["Si", 0.1667, 1.0, 0.1091], ["Si", 0.3333, 0.3333, 0.1091], ["Si", 0.5, 0.6667, 0.1091], ["Si", 0.5, 0.1667, 0.1091], ["Si", 0.6667, 0.5, 0.1091], ["Si", 0.8333, 0.8333, 0.1091], ["Si", 0.6667, 1.0, 0.1091], ["Si", 0.8333, 0.3333, 0.1091], ["Si", 0.0, 0.6667, 0.1091], ["Si", 0.0, 0.1667, 0.1091], ["C", 0.1667, 0.6667, 0.1227], ["C", 0.3333, 0.0, 0.1227], ["C", 0.1667, 0.1667, 0.1227], ["C", 0.3333, 0.5, 0.1227], ["C", 0.5, 0.8333, 0.1227], ["C", 0.5, 0.3333, 0.1227], ["C", 0.6667, 0.6667, 0.1227], ["C", 0.8333, 0.0, 0.1227], ["C", 0.6667, 0.1667, 0.1227], ["C", 0.8333, 0.5, 0.1227], ["C", 0.0, 0.8333, 0.1227], ["C", 0.0, 0.3333, 0.1227], ["Si", 0.1667, 0.6667, 0.1636], ["Si", 0.3333, 0.0, 0.1636], ["Si", 0.1667, 0.1667, 0.1636], ["Si", 0.3333, 0.5, 0.1636], ["Si", 0.5, 0.8333, 0.1636], ["Si", 0.5, 0.3333, 0.1636], ["Si", 0.6667, 0.6667, 0.1636], ["Si", 0.8333, 0.0, 0.1636], ["Si", 0.6667, 0.1667, 0.1636], ["Si", 0.8333, 0.5, 0.1636], ["Si", 0.0, 0.8333, 0.1636], ["Si", 0.0, 0.3333, 0.1636], ["C", 1.0, 0.5, 0.1771], ["C", 0.1667, 0.8333, 0.1771], ["C", 0.0, 0.0, 0.1771], ["C", 0.1667, 0.3333, 0.1771], ["C", 0.3333, 0.6667, 0.1771], ["C", 0.3333, 0.1667, 0.1771], ["C", 0.5, 0.5, 0.1771], ["C", 0.6667, 0.8333, 0.1771], ["C", 0.5, 1.0, 0.1771], ["C", 0.6667, 0.3333, 0.1771], ["C", 0.8333, 0.6667, 0.1771], ["C", 0.8333, 0.1667, 0.1771], ["Si", 1.0, 0.5, 0.2182], ["Si", 0.1667, 0.8333, 0.2182], ["Si", 0.0, 0.0, 0.2182], ["Si", 0.1667, 0.3333, 0.2182], ["Si", 0.3333, 0.6667, 0.2182], ["Si", 0.3333, 0.1667, 0.2182], ["Si", 0.5, 0.5, 0.2182], ["Si", 0.6667, 0.8333, 0.2182], ["Si", 0.5, 1.0, 0.2182], ["Si", 0.6667, 0.3333, 0.2182], ["Si", 0.8333, 0.6667, 0.2182], ["Si", 0.8333, 0.1667, 0.2182], ["C", 0.1667, 0.6667, 0.2318], ["C", 0.3333, 0.0, 0.2318], ["C", 0.1667, 0.1667, 0.2318], ["C", 0.3333, 0.5, 0.2318], ["C", 0.5, 0.8333, 0.2318], ["C", 0.5, 0.3333, 0.2318], ["C", 0.6667, 0.6667, 0.2318], ["C", 0.8333, 0.0, 0.2318], ["C", 0.6667, 0.1667, 0.2318], ["C", 0.8333, 0.5, 0.2318], ["C", 0.0, 0.8333, 0.2318], ["C", 0.0, 0.3333, 0.2318], ["H", 0.1667, 0.6667, 0.255], ["H", 0.3333, 0.0, 0.255], ["H", 0.1667, 0.1667, 0.255], ["H", 0.3333, 0.5, 0.255], ["H", 0.5, 0.8333, 0.255], ["H", 0.5, 0.3333, 0.255], ["H", 0.6667, 0.6667, 0.255], ["H", 0.8333, 0.0, 0.255], ["H", 0.6667, 0.1667, 0.255], ["H", 0.8333, 0.5, 0.255], ["H", 0.0, 0.8333, 0.255], ["H", 0.0, 0.3333, 0.255], ["N", 0.3938, 0.5495, 0.6847], ["La", 0.356, 0.1582, 0.8709], ["O", 0.856, 0.8006, 0.7487], ["O", 0.6919, 0.1196, 0.7045], ["O", 0.5973, 0.3981, 0.8596], ["O", 0.9642, 0.3203, 0.9114], ["O", 0.3387, 0.9719, 0.7449], ["La", 0.0806, 0.3768, 0.8671], ["La", 0.7225, 0.1254, 0.9275], ["O", 0.8866, 0.5812, 0.9101], ["O", 0.0652, 0.7179, 0.7227], ["La", 0.4941, 0.7087, 0.9324], ["O", 0.1677, 0.0116, 0.9084], ["O", 0.8788, 0.0133, 0.9101], ["O", 0.7955, 0.4956, 0.6892], ["La", 0.7326, 0.9108, 0.7296], ["La", 0.9166, 0.8163, 0.9293], ["O", 0.0428, 0.4131, 0.6865], ["La", 0.1538, 0.2339, 0.8012], ["La", 0.4988, 0.8001, 0.663], ["O", 0.0098, 0.9979, 0.9649], ["O", 0.089, 0.9184, 0.6777], ["O", 0.9477, 0.1368, 0.8364], ["N", 0.2739, 0.5402, 0.8337], ["La", 0.9101, 0.963, 0.6591], ["La", 0.0535, 0.6766, 0.6682], ["O", 0.3019, 0.9462, 0.8472], ["La", 0.7594, 0.1401, 0.8072], ["O", 0.1734, 0.8401, 0.6291], ["La", 0.3906, 0.4344, 0.7293], ["La", 0.8446, 0.5694, 0.8622], ["O", 0.2694, 0.3186, 0.8838], ["O", 0.5239, 0.9994, 0.9639], ["O", 0.5645, 0.9002, 0.8961], ["O", 0.8841, 0.7947, 0.8511], ["N", 0.8915, 0.1615, 0.6322], ["La", 0.1197, 0.9789, 0.7274], ["O", 0.8594, 0.175, 0.9662], ["La", 0.2874, 0.7397, 0.7319], ["N", 0.2409, 0.6187, 0.9004], ["O", 0.9026, 0.4005, 0.8354], ["La", 0.3307, 0.9932, 0.9379], ["O", 0.3306, 0.1799, 0.9629], ["La", 0.3656, 0.7879, 0.8635], ["La", 0.6273, 0.4347, 0.9306], ["O", 0.5643, 0.1613, 0.7879], ["O", 0.2634, 0.7466, 0.7862], ["O", 0.5014, 0.5089, 0.9628], ["La", 0.7767, 0.9221, 0.8673], ["O", 0.293, 0.1752, 0.6278], ["O", 0.6406, 0.6502, 0.9004], ["O", 0.8433, 0.6839, 0.6311], ["O", 0.691, 0.326, 0.9646], ["La", 0.8353, 0.5736, 0.7393], ["O", 0.7136, 0.791, 0.6849], ["O", 0.8732, 0.3852, 0.7609], ["O", 0.3156, 0.6705, 0.9656], ["O", 0.6584, 0.3416, 0.6313], ["O", 0.816, 0.643, 0.965], ["O", 0.6776, 0.8335, 0.6284], ["La", 0.0534, 0.5301, 0.7961], ["O", 0.3149, 0.8265, 0.6842], ["O", 0.5808, 0.4206, 0.7537], ["O", 0.6002, 0.6059, 0.8156], ["O", 0.5001, 0.7309, 0.7459], ["La", 0.5458, 0.1875, 0.7333], ["O", 0.6036, 0.8991, 0.8269], ["La", 0.8067, 0.2847, 0.6631], ["La", 0.4505, 0.6847, 0.7958], ["O", 0.1621, 0.3638, 0.965], ["O", 0.1339, 0.7995, 0.9635], ["La", 0.3183, 0.9899, 0.7969], ["La", 0.4683, 0.5217, 0.8614], ["La", 0.11, 0.1926, 0.9299], ["O", 0.6796, 0.8375, 0.964], ["O", 0.1146, 0.0098, 0.7836], ["La", 0.6389, 0.5488, 0.6637], ["O", 0.5024, 0.0008, 0.6316], ["O", 0.4734, 0.49, 0.6276], ["O", 0.8837, 0.6199, 0.7965], ["O", 0.5198, 0.1859, 0.9098], ["La", 0.0812, 0.5426, 0.9371], ["La", 0.3374, 0.0509, 0.6632], ["La", 0.6119, 0.3967, 0.8037], ["O", 0.9635, 0.0711, 0.7064], ["La", 0.9788, 0.2829, 0.7314], ["O", 0.9988, 0.4928, 0.6299], ["La", 0.2262, 0.4192, 0.654], ["La", 0.8753, 0.8272, 0.7994], ["O", 0.3614, 0.2427, 0.8185], ["N", 0.1909, 0.4006, 0.7623], ["O", 0.8541, 0.0778, 0.7705], ["O", 0.3207, 0.6488, 0.6289], ["N", 0.3641, 0.2097, 0.707]]}, "definitions": "The barrier for holes is the channel's valence edge less the insulator's, and that for electrons is the insulator's conduction edge less the channel's. By our own rule, the glass's valence edge passes over one filled level for every 20 anions, which in oxides usually puts it 0.2 to 0.7 eV under the highest, and with nitrogen can put it further. Its conduction edge passes over up to as many empty levels that are spread over fewer than ten atoms.", "run_times": ["r²SCAN and HSE06 on the channel's crystal (8 atoms): 8 s on 16 vCPUs (Intel Xeon).", "melt, quench and vibrations of the glass with PET-MAD, 6 runs (90 atoms): 1,530 to 3,086 s each on 4 vCPUs (AMD EPYC).", "r²SCAN relaxation of the glass in the DFT code, 6 runs (90 atoms): 169 to 448 s each on 16 vCPUs (AMD EPYC, Intel Xeon).", "levels of the glass in the DFT code, once with HSE06 and twice with dielectric-dependent PBE0, 6 runs (90 atoms): 265 to 980 s each on 16 vCPUs (AMD EPYC, Intel Xeon).", "melt and quench of the insulator on the channel with PET-MAD, 10 runs (262 atoms): 1,226 to 5,669 s each on 16 vCPUs (AMD EPYC, Intel Xeon).", "r²SCAN relaxation of the stack in the DFT code, 10 runs (358 atoms): 245 to 482 s each on 16 vCPUs (AMD EPYC, Intel Xeon)."]}